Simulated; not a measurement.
{"formula": "AgI", "space_group": "P6_3mc", "property": "relaxed structure and formation energy", "method": {"name": "r²SCAN+rVV10", "program": "our DFT code", "known_error": "On layered crystals in our tests, it missed measured formation enthalpies by 0.08 eV per atom and volumes by 1.9% on average. Its competing phases and elements may have used any of our builds. Put on one zero, their energies agreed within 0.13 meV per atom in nine of ten, but about one magnetic run in fifty ended in another state."}, "notes": ["A learned potential took the relaxation's first steps, and DFT finished it. No distortion of lower symmetry was looked for, except any that an order of spins or orbitals brings, so the crystal may be unstable against one.", "The values with spin–orbit coupling rest on a further run, with no atom moved. All the others leave it out. In our tests on six compounds, our DFT code and VASP differed by 0.01 eV per atom on average in the coupling's effect on the formation energy.", "The hull is built from a list of measured and predicted phases of these elements, in the same method. Most of those were relaxed by a learned potential and then loosely by DFT, which in a few left the potential's cell as it was.", "In our tests the cohesive energies of 22 transition metals missed by 0.4 eV per atom on average, and a compound carries its elements' errors in proportion.", "A label such as Ag1 counts that element's sites, in the structure's order.", "The formation energy is relative to fcc Ag and solid I₂.", "r²SCAN+rVV10 puts Cu's and Ag's filled d levels too high, so such a compound's gap is typically 1 to 2 eV too narrow, and can close.", "With spin–orbit coupling a gap in r²SCAN+rVV10 is usually too narrow, so it needn't be nearer the real one than the gap without."], "structure": {"cell": {"a": 4.443, "c": 14.875}, "sites": [["Ag", "2a", 0, 0, 0], ["Ag", "2b", "1/3", "2/3", 0.1027], ["I", "2a", 0, 0, 0.1923], ["I", "2b", "1/3", "2/3", 0.9102]], "relaxed_in": "r²SCAN+rVV10", "before_relaxation": {"source": "a calculated one from the Materials Project", "space_group": "P6_3mc", "cell": {"a": 4.506, "c": 15.262}, "sites": [["Ag", "2a", 0, 0, 0], ["Ag", "2b", "1/3", "2/3", 0.103], ["I", "2a", 0, 0, 0.1882], ["I", "2b", "1/3", "2/3", 0.9149]]}}, "values": {"formation_energy_eV_per_atom": -0.269, "energy_above_hull_meV_per_atom": 0, "cohesive_energy_eV_per_atom": 2.58, "band_gap_eV": 1.88, "gap_is_direct": true, "least_direct_gap_eV": 1.88, "density_g_per_cm3": 6.13, "volume_Å3_per_atom": 31.79, "magnetic_order": "none", "formation_energy_with_spin_orbit_eV_per_atom": -0.256, "band_gap_with_spin_orbit_eV": 1.6, "least_direct_gap_with_spin_orbit_eV": 1.6, "dimensions_of_bonding": 2, "is_polar": true, "nearest_neighbours_Å": {"Ag–I": 2.86}, "neighbours": {"Ag1": "4 I (1 at 2.86 and 3 at 2.89 Å) and 3 Ag at 2.99 Å [AgI₄ tetrahedron, angles 100 to 118°]", "Ag2": "4 I (1 at 2.86 and 3 at 2.89 Å) and 3 Ag at 2.99 Å [AgI₄ tetrahedron, angles 100 to 117°]", "I1": "4 Ag (1 at 2.86 and 3 at 2.89 Å)", "I2": "4 Ag (1 at 2.86 and 3 at 2.89 Å)"}, "lowest_mixture_of_other_formulas": [{"formula": "Ag13I15", "space_group": "Cm", "share_of_atoms": 0.933, "formation_energy_eV_per_atom": -0.185, "structure_is_by_analogy": true}, {"formula": "Ag", "share_of_atoms": 0.067}], "energy_above_that_mixture_meV_per_atom": -96}, "measured": ["Measured on AgI (phase not stated): band gap 2.8 eV (direct).", "Measured on AgI (wurtzite, P63mc): band gap 2.8 eV (300 K).", "Measured on AgI (phase not stated): band gap 2.8 eV (298 K).", "Measured on AgI (cubic): band gap 2.8 eV.", "Measured on AgI (phase not stated): cohesive energy 108.5 kcal/mol (298 K).", "Measured on AgI (phase not stated): cohesive energy 2.3 eV per atom.", "Measured on AgI (phase not stated): cohesive energy 109 kcal/mol, or 2.36 eV per atom (four-coordinate structure).", "Measured on AgI (cubic): density 5.67 g/cm³.", "Measured on AgI (iodyrite, P63mc): density 5.68 g/cm³.", "Measured on AgI (phase not stated): density 5.69 g/cm³ (298 K).", "Measured on AgI (iodargyrite, P63mc): formation enthalpy -61.8 kJ/mol (298 K).", "Measured on AgI (phase not stated): formation enthalpy -63 kJ/mol.", "Measured on AgI (iodargyrite, P63mc): formation enthalpy -61.8 kJ/mol, or -0.32 eV/atom (298 K).", "Measured on AgI (P6mm): volume 34.45 Å³/atom (diffraction)."], "notes_on_the_results": {"notes": ["Through its 4 I, each Ag shares edges with 3 Ag, and corners with 6 Ag (Ag–I–Ag 100°).", "The strongest bonds, judged by their lengths, form layers, and the shortest contact between those is I–I at 4.13 Å.", "Another structure of this formula, one from the Materials Project in space group Fm-3m, lies 13 meV per atom above the crystal.", "No moments survive from a start with parallel spins.", "The band gap is direct, at Γ."]}, "run_times": {"relaxation_and_ground_state": ["Our DFT code, r²SCAN+rVV10 single point, 2 runs (8 atoms, 50 k-points): 9 s and 17 s (spin-polarised) on 4 vCPUs (AMD EPYC).", "Our DFT code, r²SCAN+rVV10 relaxation (8 atoms, 50 k-points, 7 steps): 19 s on 4 vCPUs (AMD EPYC).", "Our DFT code, r²SCAN+rVV10 relaxation (8 atoms, 243 k-points, 4 steps): 10 s on 16 vCPUs (AMD EPYC).", "Our DFT code, r²SCAN+rVV10 single point with band energies, 2 runs (8 atoms, 50 k-points): 10 s (bands at 3 k-points) and 19 s (bands at 46 k-points) on 4 vCPUs (AMD EPYC).", "Our DFT code, r²SCAN+rVV10+SOC single point with band energies, 2 runs (8 atoms, 50 k-points): 10 s (bands at 7 k-points) and 13 s (with a search for the band edges over many further k-points) on 16 vCPUs (AMD EPYC).", "Together these used 14 vCPU-minutes."]}}